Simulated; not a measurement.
{"formula": "La2TiVS6", "space_group": "P2_1/c", "property": "band gap and magnetic moments under pressure", "method": {"name": "r²SCAN, from cells of slightly less and more volume with the shape and atoms relaxed, at 0 K", "program": "dft", "known_error": "In our tests of r²SCAN on nine mostly stiff crystals without moments, the gap's dE/d ln V was on average 1.0 eV from the measured one and its dE/dP 7 meV per GPa, though a soft crystal's error per GPa can be many times that, and those tests say nothing of a magnet's slopes."}, "notes": ["The remaining notes are on the crystal's structure and ground state.", "r²SCAN can choose the wrong magnetic order, or give one to a crystal that really has none."], "caution": "Some of these results are doubtful; see the notes after them.", "structure": {"cell": {"a": 6.416, "b": 7.034, "c": 11.297, "beta": 124.05}, "sites": [["La", "4e", 0.2847, 0.0948, 0.7507], ["Ti", "2a", 0, 0, 0], ["V", "2d", 0.5, 0, 0.5], ["S", "4e", 0.1471, 0.0169, 0.2482], ["S", "4e", 0.2302, 0.6957, 0.0494], ["S", "4e", 0.3631, 0.1885, 0.0488]], "relaxed_in": "r²SCAN", "starting_structure": "a calculated one from the Alexandria database"}, "values": {"gap_slope_with_pressure_meV_per_GPa": -13.7, "gap_slope_with_log_volume_eV": 1.12, "least_direct_gap_slope_with_log_volume_eV": 0.98, "log_moment_slope_with_log_volume": 0.36, "hydrostatic_bulk_modulus_GPa": 82.2}, "ground_state": {"method": "r²SCAN", "program": "dft", "energy_above_hull_meV_per_atom": 0, "band_gap_eV": 0.39, "magnetic_order": "antiferromagnetic"}, "notes_on_the_results": {"notes": ["With 1% less and more volume (steps of 0.01 in ln V), and the shape and atoms relaxed, in the same magnetic order, the pressure changes by +0.84 and −0.81 GPa, which is a bulk modulus of 82.2 GPa. Each 1% of volume changes a by 0.48%, b by 0.24% and c by 0.35%, and the angles too.", "The r²SCAN gap changes by −12 meV when squeezed and by +11 meV when stretched, so dE/d ln V is 1.12 eV and dE/dP is −13.7 meV per GPa.", "The least direct gap changes by −10 meV when squeezed and by +9 meV when stretched, so its dE/d ln V is 0.98 eV and its dE/dP is −11.9 meV per GPa.", "The integral of the spin density's size, which is 0.31 μB per atom, changes by −0.37% when squeezed and by +0.35% when stretched, so d ln m/d ln V is 0.36.", "A slope of under 1 eV in the volume is within the method's error, so even its sign is unsure.", "The remaining notes are on the crystal's structure and ground state.", "Without a U, the gap in r²SCAN of a compound with moments on an open d shell can be several times too narrow."]}, "run_times": {"this_property": ["r²SCAN relaxation in a fixed cell, 7 runs (20 atoms, 96 k-points, spin-polarised): from 41 s (1 step) to 93 s (4 steps) on 16 vCPUs (AMD EPYC), summing to 8.1 min.", "r²SCAN single point with band energies, 3 runs (20 atoms, 96 k-points, bands at 84 k-points, spin-polarised): 52 to 58 s each on 16 vCPUs (AMD EPYC), summing to 2.8 min.", "Together these used 2.9 vCPU-hours."]}}